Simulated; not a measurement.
{"formula": "C17H15NO2", "space_group": "P-1", "property": "electric field gradients and quadrupole couplings", "method": {"name": "r²SCAN+rVV10", "program": "dft", "known_error": "In our tests on 74 crystals, 83 quadrupole couplings of various elements lay typically 10% from the measured ones, and within 25% four times in five, though small ones can be far off."}, "notes": ["The gradients are for atoms at rest. Vzz is the tensor's principal value of largest size. A coupling is the size of eQVzz/h, for the isotope's tabulated quadrupole moment Q (Stone, IAEA, INDC(NDS)-0833, 2021). A site's number counts its element's sites in the structure's order.", "Our tests had no ²H, and no ¹⁴N in a molecule. Where water or a CH₃, NH₃ or NH₄ group turns, a measured coupling is an average, and can be far smaller.", "The remaining notes are on the crystal's structure and ground state.", "In a crystal of molecules, the gap in r²SCAN+rVV10 was typically 35 to 45% narrower than by G₀W₀ in our tests."], "values": {"sites": {"C1": {"Vzz_1e21_V_per_m2": 3.07, "asymmetry": 0.1}, "C2": {"Vzz_1e21_V_per_m2": 3.23, "asymmetry": 0.02}, "C3": {"Vzz_1e21_V_per_m2": 2.98, "asymmetry": 0.01}, "C4": {"Vzz_1e21_V_per_m2": 2.28, "asymmetry": 0.48}, "C5": {"Vzz_1e21_V_per_m2": 2.99, "asymmetry": 0.74}, "C6": {"Vzz_1e21_V_per_m2": 4.66, "asymmetry": 0.05}, "C7": {"Vzz_1e21_V_per_m2": 2.98, "asymmetry": 0.16}, "C8": {"Vzz_1e21_V_per_m2": 2.58, "asymmetry": 0.53}, "C9": {"Vzz_1e21_V_per_m2": -2.57, "asymmetry": 0.11}, "C10": {"Vzz_1e21_V_per_m2": 3.11, "asymmetry": 0.13}, "C11": {"Vzz_1e21_V_per_m2": 1.74, "asymmetry": 0.1}, "C12": {"Vzz_1e21_V_per_m2": 2.44, "asymmetry": 0.12}, "C13": {"Vzz_1e21_V_per_m2": 3.29, "asymmetry": 0.11}, "C14": {"Vzz_1e21_V_per_m2": -3.61, "asymmetry": 0.16}, "C15": {"Vzz_1e21_V_per_m2": 1.95, "asymmetry": 0.33}, "C16": {"Vzz_1e21_V_per_m2": 2.13, "asymmetry": 0.32}, "C17": {"Vzz_1e21_V_per_m2": 2.55, "asymmetry": 0.46}, "H1": {"Vzz_1e21_V_per_m2": 2.78, "asymmetry": 0.06, "isotope": "2H", "quadrupole_coupling_size_MHz": 0.192, "highest_NQR_line_MHz": 0.147}, "H2": {"Vzz_1e21_V_per_m2": 2.87, "asymmetry": 0.04, "isotope": "2H", "quadrupole_coupling_size_MHz": 0.198, "highest_NQR_line_MHz": 0.151}, "H3": {"Vzz_1e21_V_per_m2": 2.64, "asymmetry": 0.09, "isotope": "2H", "quadrupole_coupling_size_MHz": 0.182, "highest_NQR_line_MHz": 0.141}, "H4": {"Vzz_1e21_V_per_m2": 2.8, "asymmetry": 0.1, "isotope": "2H", "quadrupole_coupling_size_MHz": 0.193, "highest_NQR_line_MHz": 0.15}, "H5": {"Vzz_1e21_V_per_m2": 2.83, "asymmetry": 0.06, "isotope": "2H", "quadrupole_coupling_size_MHz": 0.195, "highest_NQR_line_MHz": 0.149}, "H6": {"Vzz_1e21_V_per_m2": 2.68, "asymmetry": 0.09, "isotope": "2H", "quadrupole_coupling_size_MHz": 0.185, "highest_NQR_line_MHz": 0.143}, "H7": {"Vzz_1e21_V_per_m2": 2.89, "asymmetry": 0.06, "isotope": "2H", "quadrupole_coupling_size_MHz": 0.2, "highest_NQR_line_MHz": 0.153}, "H8": {"Vzz_1e21_V_per_m2": 2.86, "asymmetry": 0.05, "isotope": "2H", "quadrupole_coupling_size_MHz": 0.198, "highest_NQR_line_MHz": 0.151}, "H9": {"Vzz_1e21_V_per_m2": 2.9, "asymmetry": 0.1, "isotope": "2H", "quadrupole_coupling_size_MHz": 0.2, "highest_NQR_line_MHz": 0.155}, "H10": {"Vzz_1e21_V_per_m2": 2.77, "asymmetry": 0.07, "isotope": "2H", "quadrupole_coupling_size_MHz": 0.192, "highest_NQR_line_MHz": 0.147}, "H11": {"Vzz_1e21_V_per_m2": 2.77, "asymmetry": 0.06, "isotope": "2H", "quadrupole_coupling_size_MHz": 0.192, "highest_NQR_line_MHz": 0.147}, "H12": {"Vzz_1e21_V_per_m2": 2.75, "asymmetry": 0.06, "isotope": "2H", "quadrupole_coupling_size_MHz": 0.19, "highest_NQR_line_MHz": 0.145}, "H13": {"Vzz_1e21_V_per_m2": 2.89, "asymmetry": 0.08, "isotope": "2H", "quadrupole_coupling_size_MHz": 0.2, "highest_NQR_line_MHz": 0.154}, "H14": {"Vzz_1e21_V_per_m2": 2.81, "asymmetry": 0.1, "isotope": "2H", "quadrupole_coupling_size_MHz": 0.194, "highest_NQR_line_MHz": 0.15}, "H15": {"Vzz_1e21_V_per_m2": 2.76, "asymmetry": 0.06, "isotope": "2H", "quadrupole_coupling_size_MHz": 0.191, "highest_NQR_line_MHz": 0.146}, "O1": {"Vzz_1e21_V_per_m2": -14.0, "asymmetry": 0.28, "isotope": "17O", "quadrupole_coupling_size_MHz": 8.66, "highest_NQR_line_MHz": 2.56}, "O2": {"Vzz_1e21_V_per_m2": 17.3, "asymmetry": 0.72, "isotope": "17O", "quadrupole_coupling_size_MHz": 10.7, "highest_NQR_line_MHz": 2.97}, "N": {"Vzz_1e21_V_per_m2": -7.59, "asymmetry": 0.13, "Vzz_axis": "at 89° to its shortest bond (to C)", "isotope": "14N", "quadrupole_coupling_size_MHz": 3.75, "highest_NQR_line_MHz": 2.93}}}, "structure": {"cell": {"a": 8.469, "b": 8.455, "c": 10.092, "alpha": 109.54, "beta": 101.67, "gamma": 102.7}, "sites": [["C", "2i", 0.0242, 0.0181, 0.2489], ["C", "2i", 0.0424, 0.3, 0.8622], ["C", "2i", 0.0537, 0.8634, 0.2513], ["C", "2i", 0.1027, 0.996, 0.8691], ["C", "2i", 0.1613, 0.8563, 0.8988], ["C", "2i", 0.1506, 0.6462, 0.4815], ["C", "2i", 0.1698, 0.3133, 0.9805], ["C", "2i", 0.1992, 0.159, 0.9838], ["C", "2i", 0.3229, 0.1255, 0.087], ["C", "2i", 0.3228, 0.2753, 0.6327], ["C", "2i", 0.3684, 0.4977, 0.3408], ["C", "2i", 0.3597, 0.4566, 0.7071], ["C", "2i", 0.3827, 0.852, 0.1004], ["C", "2i", 0.4093, 0.6791, 0.4185], ["C", "2i", 0.4511, 0.2374, 0.2083], ["C", "2i", 0.4358, 0.207, 0.5682], ["C", "2i", 0.4855, 0.4293, 0.2794], ["H", "2i", 0.019, 0.4199, 0.8586], ["H", "2i", 0.099, 0.1455, 0.3361], ["H", "2i", 0.0693, 0.5679, 0.3685], ["H", "2i", 0.0902, 0.7346, 0.5423], ["H", "2i", 0.152, 0.8693, 0.3418], ["H", "2i", 0.1746, 0.5584, 0.5363], ["H", "2i", 0.2425, 0.4407, 0.0678], ["H", "2i", 0.2041, 0.1862, 0.6247], ["H", "2i", 0.2487, 0.4081, 0.3293], ["H", "2i", 0.2701, 0.5106, 0.7557], ["H", "2i", 0.3327, 0.7115, 0.0305], ["H", "2i", 0.3635, 0.8744, 0.2081], ["H", "2i", 0.4064, 0.0662, 0.5086], ["H", "2i", 0.4605, 0.8165, 0.7408], ["H", "2i", 0.5186, 0.8973, 0.1154], ["O", "2i", 0.1079, 0.6964, 0.8261], ["O", "2i", 0.307, 0.758, 0.4865], ["N", "2i", 0.2936, 0.9421, 0.0284]], "relaxed_in": "r²SCAN+rVV10", "starting_structure": "a measured one from the Crystallography Open Database"}, "ground_state": {"method": "r²SCAN+rVV10", "program": "dft", "energy_above_hull_meV_per_atom": 188, "magnetic_order": "none"}, "notes_on_the_results": {"notes": ["By Löwdin's projections, N's p orbital along the axis of Vzz holds 1.55 electrons, and the two across it 1.18 each on average. These counts move charge from anions to cations, so they compare only between sites with like neighbours, and to about 0.03 electron. In our tests such counts followed large changes of a gradient, but not always those of about 10%.", "The remaining notes are on the crystal's structure and ground state.", "Its volume ends 7% smaller and its cell's c ends 6% shorter than in the measured structure from which it began. The calculation leaves out thermal and zero-point expansion."]}, "run_times": {"this_property": ["r²SCAN+rVV10 single point with electric field gradients (70 atoms, 72 k-points): 27 s on 16 vCPUs (Intel Xeon).", "r²SCAN+rVV10 single point (70 atoms, 72 k-points): 54 s on 16 vCPUs (Intel Xeon).", "Together these used 22 vCPU-minutes."]}}